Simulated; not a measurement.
{"title": "On bare MgO(100), one Mg atom takes 2 dmae", "sort": "removal by an acid", "process": "A model of a step in thermal atomic layer etching. Materials and reagents are varied systematically, so this pair needn't be a known or workable etch.", "surface": "bare MgO(100). The reacting atom is one of the top Mg atoms, chosen for its low coordination. It starts with 5 O as neighbours.", "notation": "Each energy is that of its equation's right side less the left, so it's negative where energy is released. What isn't in square brackets is a gas. dmae is 2-dimethylaminoethoxide.", "series": [{"series": "On oxides, a metal atom takes 2 dmae", "what_changes": "the surface", "here": "bare MgO(100)"}, {"series": "On the (100) face of a rock-salt oxide, a metal atom takes 2 dmae", "what_changes": "the compound", "here": "MgO"}, {"series": "On bare MgO(100), one Mg atom takes 2 of an anionic ligand", "what_changes": "the ligand", "here": "dmae"}, {"series": "On bare MgO(100), one Mg atom takes one dmae after another", "what_changes": "their number", "here": 2}, {"series": "On oxides, a metal atom takes as many dmae as its valence", "what_changes": "the surface", "here": "bare MgO(100)"}], "method": {"slab": "The slab was cut from the bulk crystal, with 3 planes, of which the lowest is held. Its back is bare and relaxed. For this record DFT relaxed all but the 32 held atoms of the slab's 96 (Mg₄₈O₄₈), in a periodic cell of 11.87 by 11.87 Å at 90° (1.41 nm²) that is 25 Å high.", "dft": "Plane-wave PAW DFT in our DFT code, with a cutoff of 570 eV (around which the plane waves fade out), the Γ point alone, Gaussian smearing of 0.02 eV and a dipole correction. Each gas is one molecule in a box, at the same cutoff. Structures were converged on r²SCAN+rVV10's own forces, to 0.03 eV/Å unless a doubt says otherwise, by our optimiser, in which a learned potential only chooses the next point. Each energy is then a single point with a search for lower electronic states, magnetic ones included. The values in HSE06-D3(BJ), rev-vdW-DF2, RPBE and ωB97M-V are such single points on r²SCAN+rVV10's structures, and not those methods' own minima or saddles. RPBE has no dispersion term, so can put a state that dispersion binds, as it does a large adsorbed molecule, far too high.", "search": "Each changed surface was searched with the potential PET-MAD-S 1.6, learned from r²SCAN without spin, with D3(BJ) added, in 432 to 576 relaxations from random starts, short hot dynamics, ligands placed anew, hops of anions and hops of protons. Only forms in which every ligand is whole and bonded to the reacting atom, and no other metal atom has moved by over 1.6 Å, were counted. Those counts include a deeper search, from new starts and with more moves of anions, for the surface with 1 dmae on its Mg atom and 1 H on its O atoms, the surface with 2 dmae on its Mg atom and 2 H on its O atoms and the surface without its Mg atom and with 2 H in its place. The vacancy was also searched without the limit on moves, which gained 0.1 eV at most. Molecules' shapes and spins were searched with the learned potential OrbMol-v2. DFT relaxed the lowest one or few of each, and its own lowest is given. A lower form may exist.", "crystal": "The bulk crystal is MgO in the space group Fm-3m, relaxed in r²SCAN+rVV10, with a 8×8×8 mesh of k-points."}, "known_errors": ["This sort missed our check against whether acetylacetone etches oxide powders continuously, a little or not at all, which tests only an order. Over 9 cases, the energy of an atom's whole removal from one flat face in r²SCAN+rVV10 put 7 of 20 like pairs (35%) in the measured order, where the mark was 75% and chance gives 50%. So these energies alone don't tell which oxides an acid etches. No other acid was tested. Split afterwards, 4 of 6 pairs of one valence were right, but only 3 of the other 14. The likely reason is that these energies lack the entropy of the gas that is used up, and so favour a metal that takes more ligands.", "A search with twice the effort and another seed led DFT to a form of one of the changed surfaces over 0.1 eV lower in 11 of 46 repeated cases (by up to 1.33 eV). Those repeats were made without any deeper search. On halides, slabs with 1.5 to 2.1 times the atoms changed 12 cases' energies by 0.076 eV on average (2.1% of their mean size), and by at most 0.22. VASP, on the same structures and where it found the same total moments, changed 26 cases' energies by 0.035 eV on average (1.3% of their mean size), and by at most 0.18. A finer k-mesh changed 24 cases' energies by 0.007 eV on average (0.2% of their mean size), and by at most 0.08.", "With two or more ligands on the atom, one search alone can miss a far lower form. ", "Molecules and crystals passed our check of the changes between like cases, against measured or tabulated enthalpies, which include the vibrations that these energies lack. r²SCAN+rVV10's mean errors, with their shares of the enthalpies' mean size, were 0.17 eV (5%) for 19 sublimations of halides, 0.10 eV (9%) for 13 gaseous dimers and adducts, 0.31 eV (33%) for 9 gas reactions that each exchange two to four F for Cl (half of it from InF₃ alone) and 0.33 eV (35%) for 4 reactions that form gaseous acetylacetonates. In the first two groups its values mostly lie above the enthalpies. On r²SCAN+rVV10's structures the four shares were 4, 8, 50 and 52% in HSE06-D3(BJ); 11, 10, 39 and 46% in rev-vdW-DF2; 43, 42, 41 and 53% in RPBE; 4, 5, 35 and 24% in ωB97M-V.", "Energies are electronic ones, extrapolated to no smearing, with no zero-point, thermal or entropy terms and no spin–orbit coupling. They hold for this slab and coverage, and the slab's size wasn't varied for this case.", "These are differences between minima. No barrier was calculated, nor any decomposition of the ligands, and each gas is the one written molecule, though some would condense or form larger ones."], "doubts": ["Some of these results are doubtful; see the notes after them."], "values": [{"quantity": "energy to take up the last ligand from its acid", "definition": "[the surface with 1 dmae on its Mg atom and 1 H on its O atoms] + Hdmae → [the surface with 2 dmae on its Mg atom and 2 H on its O atoms]", "eV": {"r²SCAN+rVV10": -1.14, "HSE06-D3(BJ)": -1.25, "rev-vdW-DF2": -0.88, "RPBE": 0.4, "ωB97M-V": -1.18}, "agreement": "The 4 methods with dispersion agree on the sign, and span 0.37 eV, or 32% of r²SCAN+rVV10's value. RPBE, without dispersion, has the opposite sign to r²SCAN+rVV10."}, {"quantity": "energy for the atom to leave with its ligands", "definition": "[the surface with 2 dmae on its Mg atom and 2 H on its O atoms] → [the surface without its Mg atom and with 2 H in its place] + Mg(dmae)₂", "eV": {"r²SCAN+rVV10": 3.57, "HSE06-D3(BJ)": 4.12, "rev-vdW-DF2": 3.02, "RPBE": 0.81, "ωB97M-V": 3.61}, "agreement": "The 4 methods with dispersion agree on the sign, and span 1.10 eV, or 31% of r²SCAN+rVV10's value. RPBE, without dispersion, has the same sign as r²SCAN+rVV10."}, {"quantity": "energy of the whole removal from this site", "definition": "[the starting surface] + 2 Hdmae → [the surface without its Mg atom and with 2 H in its place] + Mg(dmae)₂", "eV": {"r²SCAN+rVV10": 1.31, "HSE06-D3(BJ)": 1.63, "rev-vdW-DF2": 1.29, "RPBE": 1.52, "ωB97M-V": 1.38}, "agreement": "The 4 methods with dispersion agree on the sign, and span 0.34 eV, or 26% of r²SCAN+rVV10's value. RPBE, without dispersion, has the same sign as r²SCAN+rVV10."}, {"quantity": "energy of the whole removal from the bulk crystal", "definition": "[one Mg atom's share of the bulk crystal] + 2 Hdmae → Mg(dmae)₂ + H₂O", "eV": {"r²SCAN+rVV10": 1.76, "HSE06-D3(BJ)": 1.99, "rev-vdW-DF2": 1.55, "RPBE": 1.3, "ωB97M-V": 1.77}, "agreement": "The 4 methods with dispersion agree on the sign, and span 0.44 eV, or 25% of r²SCAN+rVV10's value. RPBE, without dispersion, has the same sign as r²SCAN+rVV10."}], "notes": ["In the search for the surface with 2 dmae on its Mg atom and 2 H on its O atoms, the learned potential met a form 0.39 eV below its own lowest, in which a ligand was no longer bonded to the reacting atom, and which DFT didn't calculate. That form was passed over, so the state may be metastable."], "states": {"about": "All of these are r²SCAN+rVV10's, unless a key names another method. An atom's number is its place in the cell, and a bonded neighbour is any atom within about 1.3 times the sum of the covalent radii. A slab's gap and edges are those of the whole thin slab at its k-points, surface states and underside included, so they aren't the material's own. Where a molecule has no bound empty level, its LUMO is a state of its box. The dipole is the whole cell's, and is positive where its positive end is on top. Numbers differ from state to state. Positions are those of the reacting atom, its ligands and their bonded neighbours, or of the atoms around a vacancy, with the vacuum along +z.", "each": [{"state": "the starting surface", "formula": "Mg₄₈O₄₈", "bonded_neighbours_Å": {"Mg74": "O58 2.08, O90 2.10, O89 2.10, O85 2.10, O86 2.10"}, "bonds_that_tie_it_to_the_surface_Å": {"Mg74": [2.08, 2.1, 2.1, 2.1, 2.1]}, "bader_charges_e": {"Mg74": 1.74}, "gap_eV": {"r²SCAN+rVV10": 4.09, "HSE06-D3(BJ)": 4.89}, "band_edges_from_the_vacuum_eV": {"r²SCAN+rVV10": {"highest_filled": -5.45, "lowest_empty": -1.36}, "HSE06-D3(BJ)": {"highest_filled": -6.1, "lowest_empty": -1.22}}, "dipole_e_Å": 0.0, "positions_Å": "O58 5.91 2.96 8.12; Mg74 5.91 2.96 10.20; O85 4.43 1.48 10.24; O86 4.43 4.44 10.24; O89 7.40 1.48 10.24; O90 7.40 4.44 10.24"}, {"state": "the surface with 1 dmae on its Mg atom and 1 H on its O atoms", "formula": "Mg₄₈C₄H₁₁NO₄₉", "other_starts_relaxed_by_dft_lie_higher_by_eV": [0.0, 0.12, 0.12], "bonded_neighbours_Å": {"Mg74": "O86 2.06, O90 2.12, O85 2.13, O89 2.19, O58 2.22, N100 2.41", "H113": "O89 1.06, Mg73 2.10"}, "bonds_that_tie_it_to_the_surface_Å": {"Mg74": [2.06, 2.12, 2.13, 2.19, 2.22]}, "ligands'_bonds_to_metal_atoms_Å": ["dmae: O97–Mg73 2.00, N100–Mg74 2.41"], "rise_from_its_starting_place_Å": 0.17, "bader_charges_e": {"Mg74": 1.75, "O97": -1.33, "N100": -1.08, "sum over the ligands": -0.85}, "gap_eV": {"r²SCAN+rVV10": 3.93, "HSE06-D3(BJ)": 4.8}, "dipole_e_Å": 0.06}, {"state": "the surface with 2 dmae on its Mg atom and 2 H on its O atoms", "formula": "Mg₄₈C₈H₂₂N₂O₅₀", "other_starts_relaxed_by_dft_lie_higher_by_eV": [0.03, 0.21, 0.25], "bonded_neighbours_Å": {"Mg74": "O99 1.90, O115 1.95, O85 1.96, O89 1.97", "H97": "O86 0.99", "H98": "O90 0.99"}, "bonds_that_tie_it_to_the_surface_Å": {"Mg74": [1.96, 1.97]}, "ligands'_bonds_to_metal_atoms_Å": ["dmae: O99–Mg74 1.90, N102–Mg75 2.53", "dmae: O115–Mg73 2.04, O115–Mg74 1.95, N118–Mg77 2.40"], "rise_from_its_starting_place_Å": 1.09, "bader_charges_e": {"Mg74": 1.74, "O99": -1.35, "N102": -1.07, "O115": -1.41, "N118": -1.07, "sum over the ligands": -1.79}, "gap_eV": {"r²SCAN+rVV10": 3.83, "HSE06-D3(BJ)": 4.69}, "band_edges_from_the_vacuum_eV": {"r²SCAN+rVV10": {"highest_filled": -4.78, "lowest_empty": -0.94}, "HSE06-D3(BJ)": {"highest_filled": -5.51, "lowest_empty": -0.82}}, "dipole_e_Å": 0.39, "positions_Å": "Mg73 5.91 -0.23 10.31; Mg74 5.91 2.04 11.30; Mg75 5.90 6.09 10.31; Mg77 8.88 -0.01 10.37; O85 4.34 1.46 10.27; O86 4.31 4.56 10.36; O89 7.48 1.49 10.25; O90 7.52 4.58 10.35; H97 4.78 4.25 11.17; H98 7.05 4.23 11.14; O99 5.96 3.68 12.26; C100 6.13 4.13 13.57; C101 6.53 5.59 13.61; N102 5.64 6.45 12.81; C103 4.25 6.29 13.23; C104 6.04 7.84 13.04; H105 6.92 3.56 14.10; H106 5.21 3.98 14.16; H107 7.54 5.71 13.20; H108 6.55 5.93 14.66; H109 3.89 5.29 13.00; H110 3.64 7.01 12.68; H111 4.12 6.48 14.30; H112 5.99 8.11 14.10; H113 7.05 8.00 12.67; H114 5.35 8.51 12.51; O115 5.93 0.35 12.27; C116 6.47 -0.12 13.45; C117 7.85 -0.76 13.36; N118 8.93 0.07 12.77; C119 8.89 1.45 13.26; C120 10.22 -0.51 13.16; H121 5.83 -0.90 13.90; H122 6.51 0.69 14.21; H123 7.80 -1.67 12.75; H124 8.13 -1.04 14.39; H125 7.96 1.93 12.94; H126 9.73 1.99 12.83; H127 8.96 1.50 14.36; H128 10.33 -0.51 14.26; H129 10.30 -1.53 12.79; H130 11.03 0.08 12.74"}, {"state": "Hdmae", "formula": "C₄H₁₁NO", "bonded_neighbours_Å": {"H1": "O2 0.97"}, "bader_charges_e": {"H1": 0.57, "O2": -1.14, "N5": -1.05}}, {"state": "the surface without its Mg atom and with 2 H in its place", "formula": "Mg₄₇H₂O₄₈", "other_starts_relaxed_by_dft_lie_higher_by_eV": [0.28], "bonded_neighbours_Å": {"H96": "O84 0.97", "H97": "O89 0.97", "O89": "H97 0.97, Mg78 2.12, Mg42 2.19, Mg74 2.20, Mg77 2.20", "O84": "H96 0.97, Mg69 2.12, Mg37 2.19, Mg70 2.20, Mg73 2.20", "O58": "Mg10 2.01, Mg42 2.04, Mg37 2.04, Mg38 2.06, Mg41 2.06", "O88": "Mg76 2.01, Mg73 2.05, Mg77 2.05, Mg41 2.10", "O85": "Mg71 2.01, Mg70 2.05, Mg74 2.05, Mg38 2.10"}, "gap_eV": {"r²SCAN+rVV10": 3.96, "HSE06-D3(BJ)": 4.78}, "dipole_e_Å": 0.04, "positions_Å": "O58 5.91 2.96 8.05; O84 4.41 1.46 10.28; O85 4.33 4.55 10.27; O88 7.50 1.37 10.27; O89 7.42 4.46 10.28; H96 5.07 2.12 10.54; H97 6.75 3.80 10.54"}, {"state": "Mg(dmae)₂", "formula": "MgC₈H₂₀N₂O₂", "bonded_neighbours_Å": {"Mg1": "O18 1.88, O2 1.88, N21 2.17, N5 2.17"}, "bader_charges_e": {"Mg1": 1.73, "O2": -1.35, "N5": -1.14, "O18": -1.35, "N21": -1.14}, "homo_lumo_gap_eV": {"r²SCAN+rVV10": 4.55, "HSE06-D3(BJ)": 5.05}, "positions_Å": "Mg1 9.96 9.94 10.01; O2 10.03 10.80 11.68; C3 9.92 9.97 12.77; C4 9.16 8.68 12.42; N5 9.64 8.12 11.14; C6 10.99 7.56 11.28; C7 8.74 7.09 10.63; H8 9.38 10.44 13.61; H9 10.91 9.69 13.19; H10 8.10 8.93 12.27; H11 9.22 7.93 13.23; H12 11.67 8.32 11.66; H13 11.34 7.23 10.30; H14 11.00 6.71 11.97; H15 8.68 6.23 11.30; H16 7.73 7.51 10.51; H17 9.09 6.75 9.65; O18 10.81 9.54 8.38; C19 10.16 9.98 7.25; C20 8.64 10.12 7.50; N21 8.39 10.81 8.79; C22 8.76 12.23 8.73; C23 7.00 10.68 9.21; H24 10.27 9.29 6.40; H25 10.55 10.95 6.89; H26 8.21 9.12 7.59; H27 8.13 10.65 6.68; H28 8.13 12.77 8.00; H29 9.80 12.33 8.42; H30 8.64 12.67 9.71; H31 6.32 11.17 8.50; H32 6.73 9.62 9.27; H33 6.87 11.13 10.19"}, {"state": "H₂O", "formula": "H₂O", "bonded_neighbours_Å": {"H1": "O2 0.96"}, "bader_charges_e": {"H1": 0.57, "O2": -1.14}}]}, "notes_on_the_results": {"doubts": ["In the surface with 2 dmae on its Mg atom and 2 H on its O atoms the ligands come within 2.3 Å of their periodic images, so its energy is that of a crowded layer."]}, "run_times": ["r²SCAN+rVV10 relaxation in our DFT code, with the learned potential PET-MAD choosing the steps, 13 runs (96 to 130 atoms): 30 to 95 s each on 16 vCPUs (AMD EPYC, Intel Xeon).", "r²SCAN+rVV10 single point in our DFT code, with a search for lower electronic states, 13 runs (96 to 130 atoms): 42 to 309 s each on 16 vCPUs (AMD EPYC, AMD EPYC 9755, Intel Xeon).", "search for low forms with the learned potential PET-MAD and D3(BJ), 8 runs (97 to 130 atoms): 832 to 3,260 s each on 16 vCPUs (AMD EPYC, Intel Xeon).", "search for low forms with the learned potential PET-MAD and D3(BJ) (96 atoms): 1,757 s on 32 vCPUs (AMD EPYC).", "rev-vdW-DF2 single point in our DFT code, with a search for lower electronic states, 5 runs (96 to 130 atoms): 24 to 151 s each on 16 vCPUs (AMD EPYC, Intel Xeon).", "RPBE single point in our DFT code, with a search for lower electronic states, 5 runs (96 to 130 atoms): 19 to 116 s each on 16 vCPUs (AMD EPYC, Intel Xeon).", "HSE06-D3(BJ) single point in our DFT code, with a search for lower electronic states, 3 runs (96 to 130 atoms): 13 to 16 s each on one H100.", "ωB97M-V single point in our DFT code, with a search for lower electronic states, 3 runs (96 to 97 atoms): 21 to 29 s each on one H200.", "ωB97M-V single point in our DFT code, with a search for lower electronic states, 2 runs (113 to 130 atoms): 29 s each on one H100.", "search for a molecule's low forms with the learned potential OrbMol-v2, 3 runs (3 to 33 atoms): 8 to 108 s each on 8 vCPUs (AMD EPYC).", "r²SCAN+rVV10 relaxation of a molecule in our DFT code, with the learned potential OrbMol-v2 choosing the steps, 3 runs (3 to 33 atoms): 14 to 90 s each on 16 vCPUs (AMD EPYC).", "r²SCAN+rVV10 single point of a molecule in our DFT code, with a search for lower electronic states, 2 runs (3 to 17 atoms): 32 to 51 s each on 8 vCPUs (AMD EPYC).", "rev-vdW-DF2 single point of a molecule in our DFT code, with a search for lower electronic states, 2 runs (3 to 17 atoms): 18 to 31 s each on 8 vCPUs (AMD EPYC).", "RPBE single point of a molecule in our DFT code, with a search for lower electronic states, 2 runs (3 to 17 atoms): 11 to 18 s each on 8 vCPUs (AMD EPYC).", "HSE06-D3(BJ) single point of a molecule in our DFT code, with a search for lower electronic states (17 atoms): 17 s on one H200.", "ωB97M-V single point of a molecule in our DFT code, with a search for lower electronic states (17 atoms): 19 s on one H200.", "HSE06-D3(BJ) single point in our DFT code, with a search for lower electronic states, 2 runs (97 atoms): 15 to 19 s each on one H200.", "r²SCAN+rVV10 single point of a molecule in our DFT code, with a search for lower electronic states (33 atoms): 68 s on 16 vCPUs (Intel Xeon).", "rev-vdW-DF2 single point of a molecule in our DFT code, with a search for lower electronic states (33 atoms): 55 s on 16 vCPUs (AMD EPYC 9755).", "RPBE single point of a molecule in our DFT code, with a search for lower electronic states (33 atoms): 29 s on 16 vCPUs (AMD EPYC).", "HSE06-D3(BJ) single point of a molecule in our DFT code, with a search for lower electronic states (33 atoms): 12 s on one H100.", "ωB97M-V single point of a molecule in our DFT code, with a search for lower electronic states (33 atoms): 26 s on one H100.", "HSE06-D3(BJ) single point of a molecule in our DFT code, with a search for lower electronic states (3 atoms): 20 s on 8 vCPUs (AMD EPYC).", "ωB97M-V single point of a molecule in our DFT code, with a search for lower electronic states (3 atoms): 66 s on 8 vCPUs (AMD EPYC).", "r²SCAN+rVV10 single point of the bulk crystal in our DFT code, with a search for lower electronic states (2 atoms): 5 s on 16 vCPUs (AMD EPYC).", "rev-vdW-DF2 single point of the bulk crystal in our DFT code, with a search for lower electronic states (2 atoms): 4 s on 16 vCPUs (AMD EPYC).", "RPBE single point of the bulk crystal in our DFT code, with a search for lower electronic states (2 atoms): 4 s on 16 vCPUs (AMD EPYC).", "HSE06-D3(BJ) single point of the bulk crystal in our DFT code, with a search for lower electronic states (2 atoms): 14 s on one H200.", "ωB97M-V single point of the bulk crystal in our DFT code, with a search for lower electronic states (2 atoms): 16 s on one H100."]}